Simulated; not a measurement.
{"guest": "B", "face": "CoAl(110)", "about": "B in place of Al, from the face inwards. That bears on whether it gathers at the face of a growing film of CoAl, or is buried in it. The face was cut from the crystal with a = 2.84 Å, with Al and Co outermost. It's the face that NiAl and RhAl have lowest in rev-vdW-DF2, and its surface energy is 5% above that of CoAl's own lowest, (210), at the middle of the film's range of chemical potentials. In r²SCAN+rVV10 a thinner clean slab has a lower magnetic state, which isn't used.", "method": "Plane-wave PAW DFT in VASP 6.6.1, with its usual datasets at 450 eV. rev-vdW-DF2 made the structures, from the proposals of the learned potential PET-MAD. RPBE, BEEF-vdW and r²SCAN+rVV10 are single points on those, with all lengths scaled to each one's own lattice. The face is an ideal one, in a small cell with no other defect, and energies are electronic unless they say otherwise. The slab is Al36Co36, 10.1 Å thick with its lowest 24 atoms held, in a cell of 0.68 nm² by 23.5 Å. Its k-mesh is 3×3 for structures and 4×4 shifted for energies, which are extrapolated from a Gaussian smearing of 0.2 eV, and have a dipole correction. The slab's runs have no spin, and each state was tested for a magnet from one start in rev-vdW-DF2. Against rev-vdW-DF2's, lengths are +1.3% in RPBE, +0.7% in BEEF-vdW, -0.7% in r²SCAN+rVV10. The guest is counted from BH3 less 3/2 H2, in the gas, and the atom that it replaces from solid Al, which needn't be in equilibrium with this compound.", "search": "One Al atom was replaced in each of 3 of its planes. At each site, PET-MAD relaxed 32 starts up to 1.5 Å off the site, and DFT the lowest one or two that stayed within 2.4 Å of it and left the other atoms on theirs. Any structure in which whole planes of the film had slid was set aside, even if lower, since these values are for the unfaulted film. The guest may be lower between the atoms, on top of the face, or where a neighbour has filled the site, none of which is sought here, and nor is any barrier.", "known_errors": ["Our check against measurements, mostly quoted ones, had only lone atoms in pure metals, with no halogen and only two on a lattice site. It added the interstitials' zero-point energies. For the deepest H's energy against the enthalpy of solution in the bulk, in 14 cases (H), rev-vdW-DF2 was off by a mean 0.11 eV (24% of their mean size), and by 21% in the changes between them, which met our mark. The first figure is 42% in RPBE, 52% in BEEF-vdW and 23% in r²SCAN+rVV10. For the face's state against the deepest, beside the enthalpy of segregation, in 15 cases (C, S, Si and H), rev-vdW-DF2 was off by a mean 0.29 eV (23% of their mean size), and by 56% in the changes between them, which missed our mark. The first figure is 25% in RPBE, 25% in BEEF-vdW and 30% in r²SCAN+rVV10. Those on a lattice site were off by 0.70 eV (50%) and 0.75 eV (79%), against measurements that we had marked beforehand as weak.", "In random samples, the differences between a case's states and tops moved by a mean 0.01 eV (1% of their mean size) and at most 0.10 eV, in 174 cases, with two more k-points each way in rev-vdW-DF2. Lone atoms' formation energies then moved by a mean 0.01 eV (1% of their mean size) and at most 0.14 eV, in 171 cases. The Bader charges' grid wasn't tested.", "Our DFT code, a second code with its own datasets, differed on the energies between states and tops by a mean 0.02 eV (1% of their mean size) and at most 0.14 eV, in 122 cases, and in r²SCAN+rVV10 by a mean 0.02 eV (1% of their mean size) and at most 0.15 eV, in 122 cases. It didn't repeat the formation energies.", "On lattice sites, a larger slab moved those differences in rev-vdW-DF2 by a mean 0.11 eV (13% of their mean size) and at most 0.53 eV, in 18 cases, and the formation energies by a mean 0.09 eV (5% of their mean size) and at most 0.59 eV, in 20 cases.", "Between the atoms, a larger slab moved those differences in rev-vdW-DF2 by a mean 0.08 eV (4% of their mean size) and at most 0.37 eV, in 9 cases, and the formation energies by a mean 0.05 eV (4% of their mean size) and at most 0.20 eV, in 9 cases.", "With three times the starts, on the same potential, 1 of 119 states and 1 of 15 tops were new or over 0.05 eV lower."], "sites": [{"site_under_the_outermost_atoms_Å": 0.0, "the_guest_lies": "in the site", "formation_energy_eV": {"rev-vdW-DF2": 0.63, "RPBE": 0.85, "BEEF-vdW": 0.84, "r²SCAN+rVV10": 0.76, "range": "0.22 eV, 29% of their mean size", "signs": "agree"}, "energy_over_that_at_4.1_Å_eV": {"rev-vdW-DF2": -0.15, "RPBE": -0.24, "BEEF-vdW": -0.24, "r²SCAN+rVV10": -0.32, "range": "0.17 eV, 72% of their mean size", "signs": "agree"}, "in_rev-vdW-DF2": {"move_off_the_site_Å": 0.52, "height_over_the_clean_face's_outermost_atoms_Å": -0.52, "nearest_neighbours_Å": {"Co": [2.12, 2.12, 2.23, 2.23, 2.26, 2.26]}, "bader_charge_e": -0.35, "largest_move_of_a_film_atom_Å": 0.25, "it_and_its_neighbours_Å": "B 0.00 0.00 -0.52; Co -0.46 1.30 -2.13; Co 0.46 -1.30 -2.13; Co 1.28 1.80 -0.22; Co -1.29 -1.80 -0.22; Co -2.16 0.60 -0.23; Co 2.16 -0.60 -0.23"}}, {"site_under_the_outermost_atoms_Å": 2.1, "the_guest_lies": "in the site", "formation_energy_eV": {"rev-vdW-DF2": 0.36, "RPBE": 0.72, "BEEF-vdW": 0.71, "r²SCAN+rVV10": 0.62, "range": "0.36 eV, 60% of their mean size", "signs": "agree"}, "energy_over_that_at_4.1_Å_eV": {"rev-vdW-DF2": -0.42, "RPBE": -0.37, "BEEF-vdW": -0.37, "r²SCAN+rVV10": -0.46, "range": "0.09 eV, 22% of their mean size", "signs": "agree"}, "in_rev-vdW-DF2": {"move_off_the_site_Å": 0.12, "height_over_the_clean_face's_outermost_atoms_Å": -2.24, "nearest_neighbours_Å": {"Co": [2.13, 2.13, 2.26, 2.26, 2.34, 2.35, 2.35, 2.36]}, "bader_charge_e": -0.24, "largest_move_of_a_film_atom_Å": 0.36, "it_and_its_neighbours_Å": "B 0.00 0.00 -2.24; Co -0.41 1.13 -0.49; Co 0.39 -1.14 -0.49; Co -0.45 1.26 -4.06; Co 0.44 -1.27 -4.06; Co 2.26 -0.62 -2.18; Co -2.27 0.62 -2.17; Co 1.37 1.91 -2.18; Co -1.38 -1.91 -2.17"}}, {"site_under_the_outermost_atoms_Å": 4.1, "the_guest_lies": "in the site", "formation_energy_eV": {"rev-vdW-DF2": 0.78, "RPBE": 1.09, "BEEF-vdW": 1.08, "r²SCAN+rVV10": 1.08, "range": "0.31 eV, 31% of their mean size", "signs": "agree"}, "in_rev-vdW-DF2": {"move_off_the_site_Å": 0.01, "height_over_the_clean_face's_outermost_atoms_Å": -4.13, "nearest_neighbours_Å": {"Co": [2.22, 2.22, 2.34, 2.34, 2.35, 2.35, 2.35, 2.35]}, "bader_charge_e": -0.26, "largest_move_of_a_film_atom_Å": 0.22, "it_and_its_neighbours_Å": "B 0.00 0.00 -4.13; Co -0.44 1.24 -2.34; Co 0.44 -1.24 -2.34; Co 1.36 1.91 -4.17; Co 2.26 -0.63 -4.17; Co -0.45 1.26 -6.05; Co 0.44 -1.26 -6.05; Co -2.26 0.63 -4.17; Co -1.36 -1.91 -4.17"}}], "run_times": ["rev-vdW-DF2 single points on a crystal at several volumes in VASP, 2 runs (1 to 2 atoms): 338 to 364 s each on 16 vCPUs (AMD EPYC).", "RPBE single points on a crystal at several volumes in VASP, 2 runs (1 to 2 atoms): 19 to 24 s each on 16 vCPUs (AMD EPYC).", "BEEF-vdW single points on a crystal at several volumes in VASP, 2 runs (1 to 2 atoms): 347 to 388 s each on 16 vCPUs (AMD EPYC).", "r²SCAN+rVV10 single points on a crystal at several volumes in VASP, 2 runs (1 to 2 atoms): 83 to 100 s each on 16 vCPUs (AMD EPYC).", "a search with the learned potential PET-MAD, 4 runs (72 atoms): 43 to 66 s each on 16 vCPUs (AMD EPYC, Intel Xeon).", "rev-vdW-DF2 relaxation of a slab in VASP, with the learned potential PET-MAD choosing the steps, 5 runs (72 atoms): 583 to 769 s each on 16 vCPUs (AMD EPYC).", "rev-vdW-DF2 single point on a slab in VASP, with Bader's charges by critic2, 4 runs (72 atoms): 611 to 800 s each on 16 vCPUs (AMD EPYC, Intel Xeon).", "RPBE, BEEF-vdW and r²SCAN+rVV10 single points on a slab in VASP, 4 runs (72 atoms): 2,194 to 3,101 s each on 16 vCPUs (AMD EPYC, Intel Xeon).", "rev-vdW-DF2 test for spin in VASP, 4 runs (72 atoms): 4,205 to 10,146 s each on 16 vCPUs (AMD EPYC, Intel Xeon).", "rev-vdW-DF2 relaxation of a molecule, and its single points in four functionals, in VASP, 2 runs (2 to 4 atoms): 132 to 462 s each on 16 vCPUs (AMD EPYC)."]}